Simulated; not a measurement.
{"formula": "AgAu3Si", "space_group": "Amm2", "property": "orbital make-up of the electronic states", "method": {"name": "r²SCAN, with Löwdin's projections of the states", "program": "our DFT code", "known_error": "In our tests on 61 crystals, our DFT code and VASP agreed within 0.05 eV on a centre and 1 point on a share nine times in ten, but another choice of orbitals often changes a share by 10 to 60% of itself, and typically moves a centre by 0.1 eV, or by 0.3 for an early metal's d and 0.7 for a metal's p."}, "notes": ["Our DFT code projects the states on free atoms' orbitals, made orthogonal by Löwdin's method, and our own script averages over energy, so counts and shares are approximate.", "A shell's centre is the mean energy of the middle 80% of its filled states, over all its element's atoms, and its marks are the means around their 10% and 90% points. Its count includes its share of the bonds, so a formally empty shell has one too.", "Energies are from the Fermi level, and states are counted down to −12 eV, or −17 for Si 3p. A shell may have gaps between its marks, so its centre is a mean and needn't be a level. Weight in a distant band can pull a mark far out, and the centre too.", "Densities of states are of both spins, and are converged to about 5%, except beside narrow peaks and in dips. Those at the Fermi level are averaged over about 0.1 eV, so beside a steep edge they take in its tail.", "These states are calculated without spin–orbit coupling, which would split Au 5d."], "caution": "Some of these results are doubtful; see the notes after them.", "structure": {"cell": {"a": 2.926, "b": 12.814, "c": 9.915}, "sites": [["Ag", "2a", 0, 0, 0], ["Ag", "2b", 0.5, 0, 0.4961], ["Au", "4d", 0, 0.1087, 0.2902], ["Au", "4d", 0, 0.1091, 0.7004], ["Au", "4e", 0.5, 0.1869, 0.0567], ["Si", "4e", 0.5, 0.2311, 0.8249]], "relaxed_in": "r²SCAN", "starting_structure": "a calculated one from the Alexandria database"}, "values": {"filled_shells": {"Ag 4d": {"electrons_per_atom": 9.9, "centre_eV": -4.45, "lower_mark_eV": -6.0, "upper_mark_eV": -3.2}, "Au 5d": {"electrons_per_atom": 9.7, "centre_eV": -4.87, "lower_mark_eV": -6.6, "upper_mark_eV": -3.1}, "Si 3p": {"electrons_per_atom": 2.9, "centre_eV": -4.54, "lower_mark_eV": -8.0, "upper_mark_eV": -0.7}}, "states_at_the_fermi_level_per_eV_per_atom": 0.29, "mean_states_per_eV_per_atom_in_ranges_from_the_fermi_level": {"−1.5 to 0 eV": 0.3, "−0.3 to 0 eV": 0.3, "0 to 0.3 eV": 0.34, "0 to 1.5 eV": 0.31}, "shares_at_the_fermi_level_percent": {"Si 3p": 26, "Au 5d": 20, "Ag 4d": 2, "the rest": 52}, "states_at_the_fermi_level_per_eV_per_atom_of_its_element": {"Ag 4d": 0.035, "Au 5d": 0.096, "Si 3p": 0.39}}, "ground_state": {"method": "r²SCAN", "program": "our DFT code", "energy_above_hull_meV_per_atom": 110, "magnetic_order": "none"}, "notes_on_the_results": {"notes": ["Within 1.5 eV of the Fermi level the density of states, per eV and atom and averaged over about 0.1 eV, is highest (0.37) at +0.25 eV. Within 1.5 eV of the Fermi level it is lowest (0.26) at +1.35 eV.", "The rest of the states lies in shells that aren't named, such as most elements' outer s, or in no orbital, as between the atoms. At the Fermi level it is so large that the named shells are a poor description. Most metals' empty p shells aren't projected on, so their neighbours' counts and shares take in part of that weight."]}, "run_times": {"this_property": ["Our DFT code, r²SCAN single point with density of states (10 atoms, 300 k-points, 1,782-point k-mesh for the density of states): 33 s on 16 vCPUs (AMD EPYC)."]}}